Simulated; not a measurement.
{"series": "H, at the vacancy that O238 leaves in a stack of amorphous HfO₂ on amorphous InGa₃Zn₂O₈, and in stacks made from the same glass, by the channel's share of In among In and Ga", "what_changes": "the channel's share of In among In and Ga, and with it the glass's own bonds and built-in field, as it rearranged when its cations were replaced. So a change between members is partly an accident of this small cell, and needn't have the sign of the mean over a film", "about": "These values are gathered from the members' own records, and the series may have further members that aren't given here. A pair of members is compared in the methods that have both. The methods disagree on it if two put it in opposite orders, each by more than any stated margin, and it's otherwise too close to tell if one is within that margin. Signs are counted likewise. A percentage is null where the mean size is within the margin. Agreement between methods doesn't show that they're right.", "quantities": [{"quantity": "the binding energy against the free atoms or radicals, in eV, with the Fermi level at mid-gap in the material that each member names", "methods_and_checks": ["Plane-wave PAW DFT, with waves that fade out about a cutoff of 510 eV and end at 561, the one k-point (¼, ¼, ¼) and 0.01 eV of Gaussian smearing. The meta-GGA r²SCAN and the screened hybrid HSE06 each relaxed all the atoms, at a fixed lattice. The learned potential PET-MAD proposed the forms. Each defect is in its lowest held charge, and a group such as OH is whole unless a note says otherwise. A layer's band edges are calculated apart, in the same functional on a k-mesh, and lined up by the potential at its inner atoms. They are the bulk material's, and lack a thin layer's confinement, though a monolayer's are those of the lone sheet. A crystal's have r²SCAN's shift from spin–orbit coupling, which nothing else has, and a glass's lie in the tails of its bands. Against 10 measured activation energies of H₂'s reaction with dangling bonds and of the H's loss, with zero-point terms, HSE06 was 0.35 eV off on average (16% of their size). That missed our marks, but beat predicting no change between like cases. The others' mean misses were: HISS 0.36 eV (17%), r²SCAN 0.39 eV (18%). At the Si and Ge of a channel, its barriers counted from H₂ in the gas were on average 0.33 eV too low (21%), and its energies to free an H atom 0.48 eV too high (18%). Some of the measured barriers count from H₂ dissolved in the oxide, which could move that first error by 0.1 eV (6%) either way. Those are all in Si, SiGe, SiC or SiO₂, and no other material's, passivant's or step's energy was checked. r²SCAN's anharmonic X–H stretches were on average 2.6% from 12 measured ones, some of them on free surfaces. That failed our check, as it did no better between like cases than predicting no change. Against 10 measured levels of dangling bonds at Si and SiC under SiO₂, HSE06 was 0.58 eV off on average (28% of the gap). That failed our check, as it did no better between like cases than predicting no change. On Si its +1/0 levels were on average 0.31 eV too low (28%), and its 0/−1 levels 0.13 eV too high (12%). On SiC those of a C adatom over a second-layer C, which may not be the measured centre, were 2.01 eV too high (62%). Against 46 measured levels of main-group defects in bulk crystals, placed in the middle of such stacks' channels, HSE06 gave a value for 43, and was 0.13 eV off on average (7% of the gap). That missed our marks, but beat predicting no change between like cases. Against 24 measured levels of transition metals placed likewise, HSE06 was 0.18 eV off on average (13% of the gap). That passed our check. Against 9 measured levels in insulators, which are less surely assigned, HSE06 gave a value for 7, and was 0.54 eV off on average (8% of the insulator's calculated gap), mostly too low. That missed our marks, but beat predicting no change between like cases. Against 36 measured valence offsets at insulators, HSE06 was 0.73 eV off on average (36% of their size), mostly too low. That missed our marks, but beat predicting no change between like cases. HSE06's isotropic hyperfine couplings were a median of 22% from 9 measured ones. That missed our marks, but beat predicting no change between like cases."], "members": [{"member": "25%: a vacancy of O, with amorphous InGa₃Zn₂O₈", "note": "At mid-gap HSE06 has the charge +2 when bare, and +3 with the passivant. Bare: In HSE06's charge +2 the atoms that have moved or rebonded reach nearly or right across the cell, so that form may need its own periodic images. In HSE06's charge +3 the passivant has left the vacancy's neighbours, and bonds only to O234. That charge's energies and levels are those of the open vacancy with the passivant beside it. With the passivant: In r²SCAN charge +3 lies 0.70 eV lower, by its relaxation alone, once the defect has moved to a site nearby, which isn't counted here. With the passivant: In HSE06 these atoms have left their sites in the clean stack, by up to 1.6 Å: in charge +3, O216. The energies and levels of such a charge include that rearrangement. With the passivant: In HSE06's charge +3 the stack has rebonded well beyond the defect, and an atom over 5 Å away has moved by over 1 Å. Its energy and levels include that rearrangement.", "HSE06": 3.74, "HISS": 3.93, "r²SCAN": 3.45}, {"member": "75%: a vacancy of O, with amorphous In₃GaZn₂O₈", "note": "At mid-gap HSE06 has the charge +2 when bare, and +3 with the passivant. In HSE06's charge +3 the passivant has left the vacancy's neighbours, and bonds only to O207. The vacancy has itself moved or spread, so that charge's energies and levels include a rearrangement, which the bare defect's may lack. Bare: In HSE06's charge +2 every held start rebonded, so that the defect left the site at which it was made, or spread into the glass. A level to a charge that stayed includes that rearrangement, which needn't be undone when the carrier returns. With the passivant: In HSE06 these atoms have left their sites in the clean stack, by up to 2.2 Å: in charge +3, O61 and O207. The energies and levels of such a charge include that rearrangement."}]}, {"quantity": "the energy that passivation takes up, in eV, with atoms exchanged with their elements and the Fermi level at mid-gap in the material that each member names", "methods_and_checks": ["Plane-wave PAW DFT, with waves that fade out about a cutoff of 510 eV and end at 561, the one k-point (¼, ¼, ¼) and 0.01 eV of Gaussian smearing. The meta-GGA r²SCAN and the screened hybrid HSE06 each relaxed all the atoms, at a fixed lattice. The learned potential PET-MAD proposed the forms. Each defect is in its lowest held charge, and a group such as OH is whole unless a note says otherwise. A layer's band edges are calculated apart, in the same functional on a k-mesh, and lined up by the potential at its inner atoms. They are the bulk material's, and lack a thin layer's confinement, though a monolayer's are those of the lone sheet. A crystal's have r²SCAN's shift from spin–orbit coupling, which nothing else has, and a glass's lie in the tails of its bands. Against 10 measured activation energies of H₂'s reaction with dangling bonds and of the H's loss, with zero-point terms, HSE06 was 0.35 eV off on average (16% of their size). That missed our marks, but beat predicting no change between like cases. The others' mean misses were: HISS 0.36 eV (17%), r²SCAN 0.39 eV (18%). At the Si and Ge of a channel, its barriers counted from H₂ in the gas were on average 0.33 eV too low (21%), and its energies to free an H atom 0.48 eV too high (18%). Some of the measured barriers count from H₂ dissolved in the oxide, which could move that first error by 0.1 eV (6%) either way. Those are all in Si, SiGe, SiC or SiO₂, and no other material's, passivant's or step's energy was checked. r²SCAN's anharmonic X–H stretches were on average 2.6% from 12 measured ones, some of them on free surfaces. That failed our check, as it did no better between like cases than predicting no change. Against 10 measured levels of dangling bonds at Si and SiC under SiO₂, HSE06 was 0.58 eV off on average (28% of the gap). That failed our check, as it did no better between like cases than predicting no change. On Si its +1/0 levels were on average 0.31 eV too low (28%), and its 0/−1 levels 0.13 eV too high (12%). On SiC those of a C adatom over a second-layer C, which may not be the measured centre, were 2.01 eV too high (62%). Against 46 measured levels of main-group defects in bulk crystals, placed in the middle of such stacks' channels, HSE06 gave a value for 43, and was 0.13 eV off on average (7% of the gap). That missed our marks, but beat predicting no change between like cases. Against 24 measured levels of transition metals placed likewise, HSE06 was 0.18 eV off on average (13% of the gap). That passed our check. Against 9 measured levels in insulators, which are less surely assigned, HSE06 gave a value for 7, and was 0.54 eV off on average (8% of the insulator's calculated gap), mostly too low. That missed our marks, but beat predicting no change between like cases. Against 36 measured valence offsets at insulators, HSE06 was 0.73 eV off on average (36% of their size), mostly too low. That missed our marks, but beat predicting no change between like cases. HSE06's isotropic hyperfine couplings were a median of 22% from 9 measured ones. That missed our marks, but beat predicting no change between like cases."], "members": [{"member": "25%: a vacancy of O, with amorphous InGa₃Zn₂O₈", "note": "At mid-gap HSE06 has the charge +2 when bare, and +3 with the passivant. Bare: In HSE06's charge +2 the atoms that have moved or rebonded reach nearly or right across the cell, so that form may need its own periodic images. In HSE06's charge +3 the passivant has left the vacancy's neighbours, and bonds only to O234. That charge's energies and levels are those of the open vacancy with the passivant beside it. With the passivant: In r²SCAN charge +3 lies 0.70 eV lower, by its relaxation alone, once the defect has moved to a site nearby, which isn't counted here. With the passivant: In HSE06 these atoms have left their sites in the clean stack, by up to 1.6 Å: in charge +3, O216. The energies and levels of such a charge include that rearrangement. With the passivant: In HSE06's charge +3 the stack has rebonded well beyond the defect, and an atom over 5 Å away has moved by over 1 Å. Its energy and levels include that rearrangement.", "HSE06": -1.48, "HISS": -1.67}, {"member": "75%: a vacancy of O, with amorphous In₃GaZn₂O₈", "note": "At mid-gap HSE06 has the charge +2 when bare, and +3 with the passivant. In HSE06's charge +3 the passivant has left the vacancy's neighbours, and bonds only to O207. The vacancy has itself moved or spread, so that charge's energies and levels include a rearrangement, which the bare defect's may lack. Bare: In HSE06's charge +2 every held start rebonded, so that the defect left the site at which it was made, or spread into the glass. A level to a charge that stayed includes that rearrangement, which needn't be undone when the carrier returns. With the passivant: In HSE06 these atoms have left their sites in the clean stack, by up to 2.2 Å: in charge +3, O61 and O207. The energies and levels of such a charge include that rearrangement."}]}, {"quantity": "the level +3/+1 with the passivant, in eV over the valence edge of the material that each member names", "methods_and_checks": ["Plane-wave PAW DFT, with waves that fade out about a cutoff of 510 eV and end at 561, the one k-point (¼, ¼, ¼) and 0.01 eV of Gaussian smearing. The meta-GGA r²SCAN and the screened hybrid HSE06 each relaxed all the atoms, at a fixed lattice. The learned potential PET-MAD proposed the forms. Each defect is in its lowest held charge, and a group such as OH is whole unless a note says otherwise. A layer's band edges are calculated apart, in the same functional on a k-mesh, and lined up by the potential at its inner atoms. They are the bulk material's, and lack a thin layer's confinement, though a monolayer's are those of the lone sheet. A crystal's have r²SCAN's shift from spin–orbit coupling, which nothing else has, and a glass's lie in the tails of its bands. Against 10 measured activation energies of H₂'s reaction with dangling bonds and of the H's loss, with zero-point terms, HSE06 was 0.35 eV off on average (16% of their size). That missed our marks, but beat predicting no change between like cases. The others' mean misses were: HISS 0.36 eV (17%), r²SCAN 0.39 eV (18%). At the Si and Ge of a channel, its barriers counted from H₂ in the gas were on average 0.33 eV too low (21%), and its energies to free an H atom 0.48 eV too high (18%). Some of the measured barriers count from H₂ dissolved in the oxide, which could move that first error by 0.1 eV (6%) either way. Those are all in Si, SiGe, SiC or SiO₂, and no other material's, passivant's or step's energy was checked. r²SCAN's anharmonic X–H stretches were on average 2.6% from 12 measured ones, some of them on free surfaces. That failed our check, as it did no better between like cases than predicting no change. Against 10 measured levels of dangling bonds at Si and SiC under SiO₂, HSE06 was 0.58 eV off on average (28% of the gap). That failed our check, as it did no better between like cases than predicting no change. On Si its +1/0 levels were on average 0.31 eV too low (28%), and its 0/−1 levels 0.13 eV too high (12%). On SiC those of a C adatom over a second-layer C, which may not be the measured centre, were 2.01 eV too high (62%). Against 46 measured levels of main-group defects in bulk crystals, placed in the middle of such stacks' channels, HSE06 gave a value for 43, and was 0.13 eV off on average (7% of the gap). That missed our marks, but beat predicting no change between like cases. Against 24 measured levels of transition metals placed likewise, HSE06 was 0.18 eV off on average (13% of the gap). That passed our check. Against 9 measured levels in insulators, which are less surely assigned, HSE06 gave a value for 7, and was 0.54 eV off on average (8% of the insulator's calculated gap), mostly too low. That missed our marks, but beat predicting no change between like cases. Against 36 measured valence offsets at insulators, HSE06 was 0.73 eV off on average (36% of their size), mostly too low. That missed our marks, but beat predicting no change between like cases. HSE06's isotropic hyperfine couplings were a median of 22% from 9 measured ones. That missed our marks, but beat predicting no change between like cases."], "members": [{"member": "25%: a vacancy of O, with amorphous InGa₃Zn₂O₈", "note": "In HSE06's charge +3 the passivant has left the vacancy's neighbours, and bonds only to O234. That charge's energies and levels are those of the open vacancy with the passivant beside it. With the passivant: In r²SCAN charge +3 lies 0.70 eV lower, by its relaxation alone, once the defect has moved to a site nearby, which isn't counted here. With the passivant: In HSE06 these atoms have left their sites in the clean stack, by up to 1.6 Å: in charge +3, O216. The energies and levels of such a charge include that rearrangement. With the passivant: In HSE06's charge +3 the stack has rebonded well beyond the defect, and an atom over 5 Å away has moved by over 1 Å. Its energy and levels include that rearrangement.", "HSE06": 2.93, "HISS": 3.55, "TASK": 2.22, "r²SCAN": 1.94}, {"member": "75%: a vacancy of O, with amorphous In₃GaZn₂O₈", "note": "In HSE06's charge +3 the passivant has left the vacancy's neighbours, and bonds only to O207. The vacancy has itself moved or spread, so that charge's energies and levels include a rearrangement, which the bare defect's may lack. Bare: In HSE06's charge +2 every held start rebonded, so that the defect left the site at which it was made, or spread into the glass. A level to a charge that stayed includes that rearrangement, which needn't be undone when the carrier returns. With the passivant: In HSE06 these atoms have left their sites in the clean stack, by up to 2.2 Å: in charge +3, O61 and O207. The energies and levels of such a charge include that rearrangement.", "r²SCAN": 1.85}]}]}